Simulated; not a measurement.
{"material": "amorphous Nb₃₄Zr₃₀Y₂₀Sc₁₆ oxide", "nominal_atomic_percent": {"Nb": 11.37, "O": 66.56, "Sc": 5.35, "Y": 6.69, "Zr": 10.03}, "how_its_cells_were_made": "The learned potential PET-MAD-S 1.6 cooled 6 melts of about 100 atoms (starting temperature 3700 to 4300 K) at 86 to 240 K/ps, with its pressure corrected to DFT's, to 45% of their starting temperature, and then to 300 K in a few ps. VASP, in r²SCAN+rVV10 without spin, then relaxed each glass's atoms and volume at 0 K. Springs kept the hot anions from pairing. So fast a quench leaves more disorder than a real glass has, and the composition may really crystallise or unmix.", "cell": "Number 4 of 6. One cell's values scatter about the glass's.", "atoms_in_the_cell": {"Nb": 12, "O": 68, "Sc": 5, "Y": 7, "Zr": 10}, "structure": {"method": "A learned potential's quench, last relaxed in r²SCAN+rVV10 by our DFT code.", "cubic_cell_side_angstrom": 11.064, "positions_angstrom": {"Nb": [[2.4, 8.49, 11.0], [5.24, 5.43, 3.14], [0.19, 8.35, 5.71], [6.88, 0.58, 0.2], [8.65, 4.77, 2.71], [2.64, 7.95, 3.52], [7.13, 4.85, 8.38], [3.03, 10.53, 5.24], [9.75, 0.55, 5.86], [2.08, 2.29, 7.42], [0.75, 11.02, 2.77], [7.97, 7.21, 0.04]], "O": [[8.73, 6.24, 3.74], [8.77, 3.9, 8.97], [1.88, 0.22, 6.58], [2.77, 0.65, 3.53], [9.0, 3.27, 3.73], [2.54, 1.85, 0.49], [8.52, 10.91, 10.29], [10.41, 4.35, 1.89], [6.14, 7.22, 0.34], [6.33, 4.36, 10.13], [4.24, 2.51, 2.14], [2.62, 9.43, 9.29], [1.28, 7.08, 4.7], [8.36, 5.57, 7.07], [0.16, 4.27, 4.99], [6.28, 9.95, 10.48], [10.34, 10.09, 2.19], [4.87, 1.06, 10.82], [7.06, 9.55, 3.62], [2.68, 2.61, 5.6], [6.26, 3.32, 7.65], [0.28, 2.41, 8.43], [10.1, 6.96, 6.02], [1.38, 9.57, 4.25], [6.14, 7.04, 3.18], [8.18, 8.47, 7.2], [9.1, 8.49, 9.78], [10.04, 2.48, 10.79], [3.79, 4.13, 10.41], [1.17, 4.02, 10.81], [1.36, 4.14, 7.17], [7.07, 1.95, 10.05], [3.33, 8.87, 5.99], [7.95, 6.51, 9.32], [6.76, 4.46, 2.49], [9.95, 9.56, 5.18], [2.24, 1.0, 8.98], [3.96, 9.53, 0.45], [3.95, 9.3, 3.41], [8.31, 8.69, 1.12], [2.3, 7.59, 1.77], [2.0, 3.87, 3.05], [3.03, 6.22, 7.12], [5.49, 6.1, 8.52], [0.35, 8.55, 7.57], [4.51, 0.5, 5.54], [0.44, 1.6, 1.95], [5.44, 9.14, 8.2], [10.96, 1.1, 4.47], [8.72, 5.66, 0.74], [1.83, 10.39, 1.4], [7.65, 0.25, 7.81], [9.23, 2.22, 6.62], [4.58, 4.25, 4.52], [5.72, 0.06, 1.91], [0.05, 11.06, 10.13], [8.01, 0.34, 5.22], [3.65, 6.49, 4.0], [8.11, 0.94, 1.62], [10.33, 11.03, 7.52], [5.94, 7.14, 5.85], [0.51, 8.5, 10.9], [10.82, 5.71, 8.86], [4.99, 0.99, 8.25], [3.44, 3.24, 8.2], [6.11, 1.89, 4.27], [4.25, 5.36, 1.56], [3.06, 6.87, 10.26]], "Sc": [[3.68, 0.47, 1.45], [4.42, 10.49, 9.44], [10.17, 4.41, 10.69], [1.05, 10.43, 8.41], [4.94, 5.77, 10.53]], "Y": [[5.75, 8.86, 1.95], [2.12, 5.22, 8.91], [2.31, 4.98, 5.27], [10.21, 4.19, 6.97], [6.35, 1.4, 6.54], [7.74, 7.87, 4.96], [9.13, 1.62, 8.95]], "Zr": [[7.21, 0.46, 3.34], [0.87, 1.85, 10.48], [9.55, 7.17, 8.07], [4.63, 7.47, 7.16], [2.84, 3.73, 1.2], [5.09, 2.66, 9.47], [9.98, 9.76, 0.2], [4.12, 2.28, 4.11], [0.03, 3.14, 3.4], [7.44, 9.61, 8.68]]}}, "density": {"method": "The volume that VASP's r²SCAN+rVV10 gave after the learned potential's quench.", "known_error": "It was 4% from the measured density (root mean square) in 45 oxide glasses and dense films.", "g_per_cm3": 4.86}, "thermal_conductivity": {"method": "Calculated by the harmonic theory of Allen and Feldman, in r²SCAN+rVV10 without spin, by our plane-wave PAW DFT code. That relaxed the cell's atoms again at its volume, to 0.003 eV/Å, and found its force constants by perturbation theory, at 500 eV and Γ. They were interpolated to 4×4×4 wavevectors, with the long-ranged forces of the Born charges. A mode's diffusivity sums its couplings to the others by the heat flux, and we gave that sum's delta function a Gaussian's standard deviation of 1.1 meV, which is four spacings of the lower half of the modes. The modes have Bose–Einstein statistics, and the structure is frozen at every temperature. Anharmonicity, the long free paths of sound waves, any electrons' heat and a film's interfaces are left out.", "known_error": "It usually reads low, and it failed its check on films. For about 55 bulk oxide glasses at room temperature, it gave a median 0.8 of the measured value, and 0.65 to 1.1 for eight in ten. About a quarter of those were measured as diffusivities, which we multiplied by our own heat capacities. For 19 oxide and nitride films the median was 0.8 too, but that range was 0.5 to 1.6, and it predicted the changes between one laboratory's films no better than assuming none. In–Zn and In–Ga–Zn oxides read 0.45 to 0.75, and no oxide of Hf or Zr could be checked. Other temperatures are nearly unchecked, and the cold values can be much lower still, as Si₃N₄'s was at 100 K.", "at_300_k_w_per_m_k": 0.914, "along_x_y_and_z_at_300_k_w_per_m_k": [0.943, 0.891, 0.908], "by_temperature_w_per_m_k": {"100 K": 0.461, "150 K": 0.639, "200 K": 0.764, "250 K": 0.852, "300 K": 0.914, "400 K": 0.991, "500 K": 1.03, "600 K": 1.06}}, "dielectric_response": {"method": "Perturbation theory in r²SCAN+rVV10 by our DFT code, on a shifted 2×2×2 mesh, with the ions' part from the harmonic modes at Γ. One soft mode can dominate that part in a cell.", "known_error": "These weren't themselves checked against measurements. In 356 oxide cells both constants were a median 2% above those of a method in VASP, whose static constant erred by about 25% against measured oxides. That one was 1.6 to 1.8 times too high for five of nine films with much La or Zr, and only 0.4 to 0.6 of the four highest measured constants, those of Nb₂O₅, SrTa₂O₆, LaLuO₃ and a bismuth borate.", "electronic_dielectric_constant": 4.37, "static_dielectric_constant": 20.0, "mean_born_charges_e": {"Nb": 5.49, "O": -2.42, "Sc": 3.85, "Y": 4.09, "Zr": 5.09}}, "notes_on_the_results": {"remarks": ["1 of the 6 melts showed Bragg peaks at first, and ended amorphous only when cooled again, faster."]}, "run_times": ["r²SCAN+rVV10 relaxation, perturbation theory with a field and Allen–Feldman sums in our DFT code (102 atoms): 585 s on 16 vCPUs (AMD EPYC)."]}